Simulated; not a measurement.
{"formula": "Hg3CdS4", "space_group": "Pmn2_1", "property": "point defect", "of": {"defect": "Li on Cd's site"}, "method": {"name": "r²SCAN+rVV10 supercell at one k-point, searched from several starting structures in PBEsol, corrected for its size, and set against HSE06's band edges", "program": "VASP 6.6.1, with our DFT code for the band edges and the permittivity, and pydefect 0.10.1 for the correction", "known_error": "Twenty-four acceptors' levels were 0.26 eV from measured ones on average, and mostly too deep; formation energies were 0.5 eV off for Schottky and Frenkel pairs, nearly all in halides, and a like calculation of neutral oxygen vacancies was 0.8 eV off."}, "notes": ["This Li has no valence electron left to give once the defect's charge is −1, so at +1 the further holes are on the host's atoms. Only the nearest neighbours are listed, so longer bonds may be left out."], "caution": "Some of these results are doubtful; see the notes after them.", "values": {"host_band_gap_eV": 0.89, "stable_charges": [1, -1], "transition_levels": [{"charges": "+1/-1", "above_valence_band_eV": 0.21, "below_conduction_band_eV": 0.68}], "formation_energy_with_fermi_level_at_valence_band_top_eV": {"+1": 0.46, "-1": 0.89}, "formation_energy_with_fermi_level_in_mid_gap_eV": 0.45, "growth_for_these_energies": {"favours_the_defect": "most", "chemical_potentials_from_elements_at_0_K_eV": {"Li": -2.27, "Cd": -1.57}, "in_equilibrium_with": ["the phases into which the crystal would decompose, in its place", "elemental S", "solid CdS from the Materials Project", "solid Li₂S from the Materials Project"]}}, "structure": {"cell": {"a": 8.323, "b": 7.209, "c": 6.791}, "sites": [["Hg", "2a", 0, 0.1672, 0], ["Hg", "4b", 0.2497, 0.3333, 0.4999], ["Cd", "2a", 0, 0.8327, 0.4997], ["S", "2a", 0, 0.1641, 0.6231], ["S", "2a", 0, 0.8332, 0.1262], ["S", "4b", 0.2486, 0.6673, 0.6229]], "relaxed_in": "r²SCAN+rVV10", "starting_structure": "a calculated one from the Alexandria database"}, "ground_state": {"method": "r²SCAN+rVV10", "program": "our DFT code", "energy_above_hull_meV_per_atom": 36, "magnetic_order": "none"}, "notes_on_the_results": {"notes": ["Charges from +1 to −1 were calculated, in a supercell of 48 atoms whose images lie 9.9 Å apart. There, at one mean-value k-point, away from Γ, VASP relaxed ten defect structures with PBEsol, and then, with r²SCAN+rVV10, the best at each charge that the defect held. A relaxation stops, often at its first step in the second functional, once it is predicted to gain under 4 meV more in the first or 8 meV in the second, and that gain is counted. One that runs out of steps may have up to 50 meV left. The size correction (after Kumagai and Oba) uses a static permittivity of 15.6 to 16.8 by axis, from our DFT code's perturbation theory with r²SCAN. That functional gives this crystal a direct gap of only 0.31 eV, so the permittivity is a rough one, from a coarse k-mesh that avoids the points of high symmetry.", "Aligned by the mean electrostatic potential, HSE06's valence-band top lies 0.34 eV below r²SCAN+rVV10's, and its conduction-band bottom 0.29 eV above r²SCAN+rVV10's, whose gap is 0.26 eV with the supercell's settings. These values leave out spin–orbit coupling, which narrows the ground state's gap by 0.04 eV. Unless it is said below, a deep level stays put while those edges move, so its depth changes by that edge's shift.", "The level (+1/−1) takes more than one electron at once (negative U), and there the charge 0 lies 0.19 eV higher by a hydrogen-like estimate.", "At a charge of −1, it has 4 S at 2.43 Å, where Cd had 4 S at 2.53 Å. At a charge of +1, it has 4 S at 2.31 to 2.41 Å, where Cd had 4 S at 2.53 Å, and lies 0.4 Å off the site, and 2 S atoms have moved 1.0 to 1.1 Å off their sites, and two S have formed a bond of 2.10 Å.", "These energies put the crystal 36 meV per atom above its competing phases of other formulas, so it is taken as level with them, which narrows the chemical potentials' range or fixes them.", "Another form of this crystal is 1 meV per atom lower, so this one may be unstable to a distortion that this supercell can't hold.", "The remaining notes are on the crystal's structure and ground state.", "In r²SCAN+rVV10, a gap as narrow as this crystal's is often half the real one, or less."]}, "run_times": {"this_property": ["Our DFT code, r²SCAN single point, 2 runs (16 atoms): 17 s (24 k-points) and 50 s (96 k-points) on 4 vCPUs (AMD EPYC).", "Our DFT code, r²SCAN single point with band energies (16 atoms, 72 k-points, bands at 93 k-points): 28 s on 16 vCPUs (AMD EPYC).", "Our DFT code, r²SCAN single point with band energies (16 atoms, 72 k-points, bands at 4 k-points): 35 s on 4 vCPUs (AMD EPYC).", "Our DFT code, HSE06 single point (16 atoms, 54 k-points): 2.0 min on 32 vCPUs (AMD EPYC).", "Our DFT code, r²SCAN single point with band energies (16 atoms, 54 k-points, bands at 4 k-points): 30 s on 4 vCPUs (AMD EPYC).", "Our DFT code, r²SCAN DFPT permittivity and Born charges with their ground state (16 atoms, 24 k-points): 4.3 min on 16 vCPUs (AMD EPYC).", "Our DFT code, r²SCAN DFPT Γ-point phonons with their ground state (16 atoms, 24 k-points): 37 min on 16 vCPUs (AMD EPYC).", "pydefect, finite-size charge corrections, 9 runs: 2 s each on 4 vCPUs (AMD EPYC), summing to 18 s.", "Its runs, timed or not, include those on the perfect crystal, and any on an element, but not those behind its hull of competing phases."]}}